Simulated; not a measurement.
{"formula": "ScCrIr2Sb2", "space_group": "Pmn2_1", "property": "orbital make-up of the electronic states", "method": {"name": "r²SCAN, with Löwdin's projections of the states", "program": "our DFT code", "known_error": "In our tests on 61 crystals, our DFT code and VASP agreed within 0.05 eV on a centre and 1 point on a share nine times in ten, but another choice of orbitals often changes a share by 10 to 60% of itself, and typically moves a centre by 0.1 eV, or by 0.3 for an early metal's d and 0.7 for a metal's p."}, "notes": ["Our DFT code projects the states on free atoms' orbitals, made orthogonal by Löwdin's method, and our own script averages over energy, so counts and shares are approximate.", "A shell's centre is the mean energy of the middle 80% of its filled states, over all its element's atoms, and its marks are the means around their 10% and 90% points. Its count includes its share of the bonds, so a formally empty shell has one too.", "Energies are from the Fermi level, and states are counted down to −12 eV, or −17 for Sc 3d, Cr 3d, Sb 5s and Sb 5p. A shell may have gaps between its marks, so its centre is a mean and needn't be a level. Weight in a distant band can pull a mark far out, and the centre too.", "Densities of states are of both spins, and are converged to about 5%, except beside narrow peaks and in dips. Those at the Fermi level are averaged over about 0.1 eV, so beside a steep edge they take in its tail.", "The rest of the states lies in shells that aren't named, such as most elements' outer s, or in no orbital, as between the atoms. Most metals' empty p shells aren't projected on, so their neighbours' counts and shares take in part of that weight.", "The d shell of Sc is wide enough to take in part of the neighbours' states, so its weight in the filled states and at the Fermi level can be too high.", "These states are calculated without spin–orbit coupling, which would split Ir 5d and Sb 5p.", "The remaining notes are on the crystal's structure and ground state.", "r²SCAN puts the magnetic metals Cr, Fe and Co too low in energy beside many of their compounds, so one that has been made can seem unstable, most of all where that element is among its competing phases.", "A non-collinear magnetic order, of which none was calculated, may be lower.", "r²SCAN can give a metal moments that are too large, or that the real one lacks, and can choose the wrong order."], "caution": "The crystal's structure or ground state is in some doubt; see the notes after the results.", "structure": {"cell": {"a": 4.393, "b": 8.756, "c": 6.184}, "sites": [["Sc", "2a", 0, 0.1262, 0], ["Cr", "2a", 0, 0.6227, 0.0111], ["Ir", "2a", 0, 0.3836, 0.2677], ["Ir", "2a", 0, 0.8636, 0.2428], ["Sb", "2a", 0, 0.1242, 0.4959], ["Sb", "2a", 0, 0.6255, 0.5193]], "relaxed_in": "r²SCAN", "starting_structure": "a calculated one from the Open Quantum Materials Database"}, "values": {"filled_shells": {"Sc 3d": {"electrons_per_atom": 1.8, "centre_eV": -2.18, "lower_mark_eV": -6.1, "upper_mark_eV": -0.3}, "Cr 3d": {"electrons_per_atom": 4.9, "centre_eV": -1.81, "lower_mark_eV": -4.2, "upper_mark_eV": -0.5}, "Ir 5d": {"electrons_per_atom": 8.2, "centre_eV": -2.91, "lower_mark_eV": -4.7, "upper_mark_eV": -1.2}, "Sb 5s": {"electrons_per_atom": 1.6, "centre_eV": -10.11, "lower_mark_eV": -11.0, "upper_mark_eV": -5.2}, "Sb 5p": {"electrons_per_atom": 3.5, "centre_eV": -3.79, "lower_mark_eV": -5.8, "upper_mark_eV": -0.7}}, "states_at_the_fermi_level_per_eV_per_atom": 0.61, "mean_states_per_eV_per_atom_in_ranges_from_the_fermi_level": {"−1.5 to 0 eV": 0.85, "−0.3 to 0 eV": 0.58, "0 to 0.3 eV": 0.39, "0 to 1.5 eV": 0.39}, "shares_at_the_fermi_level_percent": {"Cr 3d": 28, "Sb 5p": 24, "Ir 5d": 20, "Sc 3d": 18, "Sb 5s": 2, "the rest": 8}, "states_at_the_fermi_level_per_eV_per_atom_of_its_element": {"Sc 3d": 0.68, "Cr 3d": 1.02, "Ir 5d": 0.37, "Sb 5s": 0.028, "Sb 5p": 0.45}}, "ground_state": {"method": "r²SCAN", "program": "our DFT code", "energy_above_hull_meV_per_atom": 13, "magnetic_order": "antiferromagnetic"}, "notes_on_the_results": {"notes": ["Within 1.5 eV of the Fermi level the density of states, per eV and atom and averaged over about 0.1 eV, is highest (1.21) at −1.05 eV. It stays above half of that from −1.78 to −0.23 eV, which reaches beyond those 1.5 eV. Within 1.5 eV of the Fermi level it is lowest (0.11) at +0.55 eV.", "The remaining notes are on the crystal's structure and ground state.", "In its magnetic order, a distortion strains the crystal by up to 0.4% and shifts atoms by up to 0.02 Å, which is averaged out in the structure that is given."]}, "run_times": {"this_property": ["Our DFT code, r²SCAN single point with density of states (24 atoms, 96 k-points, 704-point k-mesh for the density of states, spin-polarised): 25 min on 16 vCPUs (Intel Xeon)."]}}